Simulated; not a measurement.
{"film": "amorphous Sn–Zn oxide (Sn:Zn = 1:1)", "defect": "one added H", "series": "Added H atoms in amorphous Sn–Zn oxide (Sn:Zn = 1:1), from site to site", "method": "Plane-wave PAW DFT in our DFT code, at the one k-point (¼, ¼, ¼) and at the film's own fixed lattice. r²SCAN found the structures, with the middle of a smooth cutoff at 330 eV in the searches and then at 540 eV. HSE06, DD-PBE0 and HISS are single points at those structures, at 510 eV. DD-PBE0 has 1/ε∞ = 0.263 of exact exchange, by the film's calculated ε∞, and HISS is a double range-separated hybrid. An even number of electrons was relaxed without spin, and then tested for a lower magnetic state in r²SCAN, but in the hybrids only at saddles with a narrow gap. \"HSE06, relaxed\" is no single point, but has each structure converged again in HSE06. At each charge DFT relaxed starting structures about the site, and for a full shell that stayed there a learned potential proposed more. The lowest form at the site was taken, which needn't be the lowest in the cell. Where hops were searched, it then settled, step by step, into any lower minimum that it reaches with its electrons kept, either over less than 0.2 eV or, if that minimum is no hop away, by a way no higher than its lowest hop. Values are for the settled form unless they say otherwise. H was searched throughout one sphere, of radius 3.5 Å about an O, so its forms lie at different places. At +1 it's a hydroxyl. At −1 it was searched as H⁻ on metal, and separately as a hydroxyl beside two electrons that metals trap within 4.2 Å of the H, and a level takes the lower of those in each method unless it says otherwise. That second search mostly began by drawing two metals together as the O between them made way, or by making room for a lone pair on any Sn, Sb or Ge. It had no learned potential, hops or settling, so how fast its form arises is unknown, and charge 0 wasn't started from it. A hop moves an O or H by over 1.5 Å to another site, or changes what an H is bonded to. It keeps any trapped electrons at every minimum and saddle on its way, and in r²SCAN has a barrier back of at least 0.15 eV. Its barrier is r²SCAN's highest saddle over the start, with no zero-point energy or correction for images. Where it has several, those within 0.1 eV of that one were tested too, and some lower ones, as where its prefactor is large. Its rate adds the waiting time over any of them that lengthens the wait by a quarter or more in some method. An untested one may still be the slowest. A rate is along that one way, and counts no time in any minimum but the start. A hop's end may fall further. A single hop may be undone, so these aren't the activation energies of diffusion. Climbing-image nudged elastic bands (NEBs) ran towards the likeliest neighbouring minima. A saddle was sought at each hump, and any that converged was relaxed down both sides, until saddles, or NEBs with no hump, joined the two ends, or a few rounds had run. The lowest hops found are given, with each sort of end in turn. Rates are from harmonic transition-state theory with quantum modes and no thermal expansion, times Skodje and Truhlar's tunnelling factor for a parabolic barrier. A prefactor is one saddle's rate divided by exp(−barrier/kT), so it includes the zero-point energy, which the barrier leaves out. Every method's rate has r²SCAN's prefactor, in which any other mode within 15 cm⁻¹ of zero counts as 15. The modes are the whole cell's, at the lower cutoff. Structures and charges are r²SCAN's. A metal counts as bonded to O and to H within 2.6 and 2.35 Å for Sn and 2.5 and 2.25 Å for Zn. A bond to O is broken or made if it passes that by 0.15 Å on both sides. Coordinates are in Å from the O, the vacant site, the H or the middle of two H.", "film's_making": "The film is modelled by 6 cubic and periodic cells of 155 atoms, with no surface and no hydrogen of their own. They're fully oxidised (Sn at +4, Zn at +2), so no cation dopes them, and they have no carriers. A learned potential cooled each from a melt, at 30 K/ps from 1,900 to 700 K, at no pressure. Its cations began mixed at random, and cells so small can't show whether they would separate. r²SCAN relaxed the cells to zero pressure, though a cube keeps a shear stress, mostly of 1 to 2 GPa, and aged them: it put a vacancy (neutral, and +2) or a proton at each O, or a hydride beside each metal atom, relaxed, undid that and relaxed again, and kept forms that were over 0.04 eV lower with no O–O or metal–metal bond. A wider search can still find lower ones. A sputtered or ALD film isn't made so, and its structure may differ.", "known_errors": "A random sample of defects was repeated, across some tens of amorphous oxides of In or Sn with various other cations. At the same structures, 55 r²SCAN barriers differed in VASP by 0.04 eV (root mean square; 5% of their mean). Against the RPA at the same structures, 227 barriers differed by 14% of their mean in r²SCAN, 8% in HSE06, 7% in DD-PBE0 and 18% in HISS (root mean squares). On average r²SCAN's were 7% lower, and HISS's 7% higher. The following tests are of the same methods in amorphous In–Ga–Zn oxides, and not in this film. At 34 sites r²SCAN's search was repeated with twice the effort and another seed. Of their 50 lowest barriers, 37 stayed within 0.05 eV. The rest moved by a median of 24%, and three several-fold, mostly as the defect began in another form. At the full cutoff and with opposite finite differences, 12 hops' r²SCAN prefactors moved by 0.08 of a decade (root mean square; 20%), but the harmonic approximation itself wasn't tested. Converged again in cells eight times as large, in r²SCAN at the lower cutoff, 61 barriers moved by 0.10 eV (root mean square; 12% of their mean), and most where the defect rearranges the film widely. Nine more had saddles whose filled level lay over r²SCAN's conduction edge or within 0.3 eV of it, and at least four of those ionised. Even with their electrons kept at the defect, the nine fell by 25% on average (17% in HSE06 at those structures), and two by over 75%. ", "lab_check": "Nothing that this method gives for defects in this film has been checked against measurements. Against six measured amorphous oxides with Sn or Mg, HSE06's gaps were on average 31% too narrow, and HISS's and DD-PBE0's 12 and 15% off (root mean squares). What follows is of the same method in oxides of In, Ga and Zn alone. We found no measurement of single hops in a film, or of H⁻'s, so only H⁺'s long-range diffusion was tested. For H⁺ in crystalline In₂O₃, HSE06's diffusivity at 450 °C was 6 times the measured one, within our bar of 30 times, but its activation energy was 44% (0.21 eV) too high, which misses our bar of 25%. In amorphous InGaZnO₄, HSE06's diffusivity (a geometric mean of eight cells) was off from four measured ones by a factor of 12 (from the logarithms' root mean square), within the bar of 30, being about 12 times too low at 100 °C and 19 times too high at 400. Its activation energy was 54% (0.44 eV) over the slope through those four, which misses the bar of 25%, and the other methods' were 46 to 68% over. The search was widened after the first comparison, in which HSE06 had a factor of 14 and 61%. The four are from one study, by way of a later paper's figure, of films rich in H whose ratio we took to be 1:1:1, and don't lie on one line: deuterium's slope up to 200 °C is 0.89 eV, and H's from 300 °C is 1.29. In crystalline ZnO, where we set no bar as measured slopes disagree, HSE06's diffusivity at 300 °C was about 85 times two measured ones, which traps may lower. Models of films' anneals and transistors' drift that were built on like calculations have missed their tests against measurements.", "cell": {"atoms": "Sn31 Zn31 O93", "side_Å": 12.5, "film's_density_g/cm³": 6.2}, "site": "cell 1, site 131, an O that was chosen at random, apart from its cell's others", "charges": [{"charge": "+1", "start": {"hydrogen_is": "a hydroxyl", "hydrogen": [{"nearest_O_Å": 0.997, "next_O_Å": 1.66, "between_those_O_Å": 2.62, "nearest_O's_metals": "Zn at 2.01 Å (5 O), Zn at 2.01 Å (4 O), Sn at 2.17 Å (6 O)", "Bader_charge_e": 0.65}]}, "search": "16 relaxations at neighbouring places, 33 NEBs and 33 saddles", "hops": [{"hop": "the proton moves to another O", "saddles_on_the_way": 2, "H_moves_Å": [1.57], "film's_change": {"furthest_move": "Zn by 1.33 Å", "move_over_0.5_Å": "4 Zn and 2 O", "bonds_broken": "6 Zn–O", "bonds_made": "5 Zn–O"}, "saddle": {"its_unstable_mode_moves_most": "H", "hydrogen": [{"nearest_O_Å": 1.176, "next_O_Å": 1.28, "between_those_O_Å": 2.44, "nearest_O's_metals": "Zn at 1.99 Å (4 O), Zn at 2.00 Å (5 O), Sn at 2.18 Å (6 O)", "Bader_charge_e": 0.63}], "atoms_within_3.5_Å_of_the_moving_H_xyz": "H 0.00 0.00 0.00; O -0.73 -0.87 0.32; O 0.50 1.11 -0.42; Zn -1.89 -0.58 -1.26; O 2.11 -1.24 -0.30; Zn -1.62 -0.02 1.90; Zn 2.48 0.76 -0.46; O -0.54 1.65 2.26; Sn 0.22 2.79 0.78; Zn 0.70 1.68 -2.58; O -2.49 1.25 -1.68; Sn -1.26 -2.97 0.53; O -0.19 -3.22 -1.20; O -3.34 0.38 0.87", "imaginary_wavenumber_cm⁻¹": 859}, "end": {"hydrogen_is": "a hydroxyl", "hydrogen": [{"nearest_O_Å": 0.998, "next_O_Å": 1.64, "between_those_O_Å": 2.62, "nearest_O's_metals": "Zn at 1.99 Å (4 O), Sn at 2.07 Å (5 O)", "Bader_charge_e": 0.64}]}, "end_over_the_start_eV": {"r²SCAN": 0.19, "HSE06": 0.06, "DD-PBE0": 0.03, "HISS": -0.21}, "barrier_eV": {"r²SCAN": 0.48, "HSE06": 0.41, "DD-PBE0": 0.39, "HISS": 0.22}, "barrier's_range_across_methods": {"eV": 0.26, "percent_of_their_mean": 69}, "repeats": [{"method": "r²SCAN in VASP 6.6.1, with its usual PAW potentials (Sn_d, Zn, O and H), at 600 eV and at the same k-point and structures. Where a filled level lies within 0.5 eV of the conduction edge, the lower of a singlet and a triplet is taken. A charged cell's PBEsol start warns of BRMIX, as it begins from neutral atoms.", "barrier_eV": 0.56}], "zero-point_change_eV": -0.06, "other_saddles_that_slow_it": [{"over_r²SCAN's_highest_eV": {"r²SCAN": -0.29, "HSE06": -0.27, "DD-PBE0": -0.27, "HISS": -0.22}, "imaginary_wavenumber_cm⁻¹": 67, "zero-point_change_eV": 0.03, "prefactor_THz": {"100 °C": 3.8, "250 °C": 4.9, "400 °C": 5.4}}], "rates": {"100 °C": {"prefactor_THz": 450.0, "log10_of_the_rate_per_second": {"r²SCAN": 8.2, "HSE06": 9.2, "DD-PBE0": 9.3, "HISS": 11.6}, "range_in_decades": 3.5, "H's_rate_over_D's": 4.3}, "250 °C": {"prefactor_THz": 200.0, "log10_of_the_rate_per_second": {"r²SCAN": 9.6, "HSE06": 10.3, "DD-PBE0": 10.5, "HISS": 12.1}, "range_in_decades": 2.4, "H's_rate_over_D's": 2.7}, "400 °C": {"prefactor_THz": 130.0, "log10_of_the_rate_per_second": {"r²SCAN": 10.4, "HSE06": 11.0, "DD-PBE0": 11.1, "HISS": 12.3}, "range_in_decades": 1.8, "H's_rate_over_D's": 2.1}}, "notes": ["Its rates, and H's over D's (in r²SCAN), count the other saddle given too, while the barrier and the prefactor beside them are those of r²SCAN's highest alone. A height over it is from single points at both saddles, as the search left them, with spin tested only at a narrow gap."]}, {"hop": "the proton moves to another O", "saddles_on_the_way": 2, "H_moves_Å": [1.85], "film's_change": {"furthest_move": "Zn by 1.41 Å", "move_over_0.5_Å": "3 Zn and 3 O", "bonds_broken": "4 Zn–O", "bonds_made": "6 Zn–O"}, "saddle": {"its_unstable_mode_moves_most": "H", "hydrogen": [{"nearest_O_Å": 1.229, "next_O_Å": 1.26, "between_those_O_Å": 2.49, "nearest_O's_metals": "Zn at 2.02 Å (4 O), Sn at 2.05 Å (6 O), Zn at 2.39 Å (5 O)", "Bader_charge_e": 0.62}], "atoms_within_3.5_Å_of_the_moving_H_xyz": "H 0.00 0.00 0.00; O 0.52 -0.06 1.11; O -0.69 0.03 -1.06; Zn -1.90 1.22 -0.04; Sn -1.48 -1.88 -1.33; Zn 1.99 1.31 1.39; O -0.14 -2.89 -0.15; Sn -0.52 0.24 2.85; Zn 0.38 -2.38 1.66; O -0.69 2.84 0.21; O -2.80 -1.05 0.18; O 1.98 -0.03 -2.32; O -2.11 1.26 1.96; Zn -1.12 0.98 -2.93; O 3.34 0.38 0.25; O -1.28 -1.77 2.68", "imaginary_wavenumber_cm⁻¹": 1098}, "end": {"hydrogen_is": "a hydroxyl", "hydrogen": [{"nearest_O_Å": 0.998, "next_O_Å": 1.8, "between_those_O_Å": 2.8, "nearest_O's_metals": "Zn at 2.04 Å (4 O), Sn at 2.08 Å (6 O), Zn at 2.47 Å (5 O)", "Bader_charge_e": 0.63}]}, "end_over_the_start_eV": {"r²SCAN": 0.62, "HSE06": 0.55, "DD-PBE0": 0.53, "HISS": 0.41}, "barrier_eV": {"r²SCAN": 0.81, "HSE06": 0.77, "DD-PBE0": 0.76, "HISS": 0.71}, "barrier's_range_across_methods": {"eV": 0.1, "percent_of_their_mean": 13}, "zero-point_change_eV": -0.1, "rates": {"100 °C": {"prefactor_THz": 250.0, "log10_of_the_rate_per_second": {"r²SCAN": 3.5, "HSE06": 4.0, "DD-PBE0": 4.1, "HISS": 4.9}, "range_in_decades": 1.3, "H's_rate_over_D's": 4.7}, "250 °C": {"prefactor_THz": 84.0, "log10_of_the_rate_per_second": {"r²SCAN": 6.2, "HSE06": 6.5, "DD-PBE0": 6.6, "HISS": 7.1}, "range_in_decades": 1.0, "H's_rate_over_D's": 3.0}, "400 °C": {"prefactor_THz": 48.0, "log10_of_the_rate_per_second": {"r²SCAN": 7.6, "HSE06": 7.9, "DD-PBE0": 8.0, "HISS": 8.4}, "range_in_decades": 0.7, "H's_rate_over_D's": 2.3}}}, {"hop": "the proton moves to another O", "saddles_on_the_way": 3, "at_the_highest": "H turns on its O", "H_moves_Å": [3.74], "film's_change": {"furthest_move": "Zn by 1.26 Å", "move_over_0.5_Å": "2 Zn and 2 O", "bonds_broken": "4 Zn–O", "bonds_made": "1 Sn–O and 4 Zn–O"}, "saddle": {"its_unstable_mode_moves_most": "H", "hydrogen": [{"nearest_O_Å": 0.967, "next_O_Å": 2.3, "between_those_O_Å": 2.84, "nearest_O's_metals": "Zn at 1.98 Å (5 O), Sn at 2.11 Å (6 O)", "Bader_charge_e": 0.5}], "atoms_within_3.5_Å_of_the_moving_H_xyz": "H 0.00 0.00 0.00; O 0.45 -0.17 0.84; Zn 0.18 1.36 -1.45; O -1.88 -1.28 -0.34; Sn -0.34 -2.13 0.81; Zn -0.54 1.00 2.08; O 0.77 -2.25 -0.95; O -0.40 -0.09 -2.53; O -2.20 1.40 0.99; O 1.46 2.35 -0.50; O -1.54 -1.11 2.31; Zn -0.63 -2.00 -2.29; O 3.16 -0.10 -0.20; O -1.40 2.47 -1.56; Sn -3.13 -0.40 1.17; Sn 2.60 -1.61 -1.41", "imaginary_wavenumber_cm⁻¹": 319}, "end": {"hydrogen_is": "a hydroxyl", "hydrogen": [{"nearest_O_Å": 0.976, "next_O_Å": 1.87, "between_those_O_Å": 2.68, "nearest_O's_metals": "Sn at 2.15 Å (6 O), Sn at 2.25 Å (6 O), Sn at 2.27 Å (6 O)", "Bader_charge_e": 0.62}]}, "end_over_the_start_eV": {"r²SCAN": 0.62, "HSE06": 0.56, "DD-PBE0": 0.54, "HISS": 0.36}, "barrier_eV": {"r²SCAN": 1.56, "HSE06": 1.52, "DD-PBE0": 1.5, "HISS": 1.35}, "barrier's_range_across_methods": {"eV": 0.22, "percent_of_their_mean": 15}, "zero-point_change_eV": 0.06, "other_saddles_that_slow_it": [{"over_r²SCAN's_highest_eV": {"r²SCAN": -0.02, "HSE06": -0.03, "DD-PBE0": -0.02, "HISS": 0.05}, "imaginary_wavenumber_cm⁻¹": 867, "zero-point_change_eV": -0.06, "prefactor_THz": {"100 °C": 64.0, "250 °C": 29.0, "400 °C": 19.0}}], "rates": {"100 °C": {"prefactor_THz": 2.5, "log10_of_the_rate_per_second": {"r²SCAN": -8.7, "HSE06": -8.1, "DD-PBE0": -7.9, "HISS": -5.8}, "range_in_decades": 2.8, "H's_rate_over_D's": 1.2}, "250 °C": {"prefactor_THz": 3.9, "log10_of_the_rate_per_second": {"r²SCAN": -2.5, "HSE06": -2.1, "DD-PBE0": -1.9, "HISS": -0.5}, "range_in_decades": 2.0, "H's_rate_over_D's": 1.2}, "400 °C": {"prefactor_THz": 4.9, "log10_of_the_rate_per_second": {"r²SCAN": 0.9, "HSE06": 1.2, "DD-PBE0": 1.4, "HISS": 2.4}, "range_in_decades": 1.5, "H's_rate_over_D's": 1.3}}, "notes": ["Its rates, and H's over D's (in r²SCAN), count the other saddle given too, while the barrier and the prefactor beside them are those of r²SCAN's highest alone. A height over it is from single points at both saddles, as the search left them, with spin tested only at a narrow gap."]}], "notes": ["At the start, relaxing in HSE06 led to another structure, with a move of 0.7 Å, so that has no value."]}, {"charge": "−1", "start": {"hydrogen_is": "H on metal", "hydrogen": [{"nearest_O_Å": 2.396, "its_metals": "Zn at 1.74 Å (4 O), Sn at 1.77 Å (5 O)", "Bader_charge_e": -0.45}]}, "search": "22 relaxations at neighbouring places, 10 NEBs and 16 saddles", "ionising": "It can give electrons to the conduction band, as it becomes a hydroxyl. In r²SCAN the lowest such way found has its top 1.13 eV over the start. That is only an upper bound, and has no rate, since the band lies well over its true edge at this k-point. That way is lower than any hop that was found at this charge, so in r²SCAN it would probably ionise first.", "hops": [{"hop": "H moves among the metals", "saddles_on_the_way": 1, "H_moves_Å": [4.3], "film's_change": {"furthest_move": "Zn by 0.47 Å", "bonds_broken": "1 Zn–O", "bonds_made": "1 Zn–O"}, "saddle": {"its_unstable_mode_moves_most": "H", "hydrogen": [{"nearest_O_Å": 2.26, "its_metals": "Zn at 1.77 Å (4 O), Sn at 1.95 Å (5 O)", "Bader_charge_e": -0.4}], "atoms_within_3.5_Å_of_the_moving_H_xyz": "H 0.00 0.00 0.00; Zn 0.31 0.61 1.63; Sn 1.20 -1.40 -0.62; O -1.22 -0.70 1.77; O 0.35 -0.52 -2.25; O 2.16 -0.40 0.86; Zn 0.55 1.47 -2.12; O -2.44 -0.64 -1.08; O 1.99 2.00 -0.83; O 1.20 -2.76 0.91; Zn -0.81 -2.61 1.66; O -1.49 1.84 -2.28; O -2.40 2.18 0.62; Zn -3.27 0.34 0.37; O 2.99 -0.77 -1.46", "imaginary_wavenumber_cm⁻¹": 128}, "end": {"hydrogen_is": "H on metal", "hydrogen": [{"nearest_O_Å": 2.487, "its_metals": "Sn at 1.90 Å (5 O), Zn at 1.92 Å (4 O)", "Bader_charge_e": -0.44}]}, "end_over_the_start_eV": {"r²SCAN": 0.1, "HSE06": 0.09, "DD-PBE0": 0.09, "HISS": 0.03, "HSE06, relaxed": 0.1}, "barrier_eV": {"r²SCAN": 1.5, "HSE06": 1.56, "DD-PBE0": 1.57, "HISS": 1.65, "HSE06, relaxed": 1.55}, "barrier's_range_across_methods": {"eV": 0.14, "percent_of_their_mean": 9}, "repeats": [{"method": "r²SCAN in VASP 6.6.1, with its usual PAW potentials (Sn_d, Zn, O and H), at 600 eV and at the same k-point and structures. Where a filled level lies within 0.5 eV of the conduction edge, the lower of a singlet and a triplet is taken. A charged cell's PBEsol start warns of BRMIX, as it begins from neutral atoms.", "barrier_eV": 1.52}], "zero-point_change_eV": -0.04, "rates": {"100 °C": {"prefactor_THz": 87.0, "log10_of_the_rate_per_second": {"r²SCAN": -6.4, "HSE06": -7.2, "DD-PBE0": -7.2, "HISS": -8.3, "HSE06, relaxed": -7.1}, "range_in_decades": 1.9, "H's_rate_over_D's": 1.4}, "250 °C": {"prefactor_THz": 71.0, "log10_of_the_rate_per_second": {"r²SCAN": -0.6, "HSE06": -1.2, "DD-PBE0": -1.2, "HISS": -2.0, "HSE06, relaxed": -1.1}, "range_in_decades": 1.4, "H's_rate_over_D's": 1.3}, "400 °C": {"prefactor_THz": 64.0, "log10_of_the_rate_per_second": {"r²SCAN": 2.5, "HSE06": 2.1, "DD-PBE0": 2.1, "HISS": 1.5, "HSE06, relaxed": 2.2}, "range_in_decades": 1.1, "H's_rate_over_D's": 1.2}}}]}], "note_on_the_runs": "A run of rough relaxations has up to four, with the time of all and the steps of the longest.", "run_times": ["rough r²SCAN relaxations of a search, in our DFT code, 10 runs (156 atoms): 154 to 1,024 s each on 4 vCPUs (AMD EPYC, Intel Xeon).", "rough r²SCAN bands, with their saddles and descents, in our DFT code, 43 runs (156 atoms): 282 to 11,779 s each on 4 vCPUs (AMD EPYC, Intel Xeon).", "r²SCAN saddle search and single point, in our DFT code, 5 runs (156 atoms): 257 to 1,097 s each on 8 vCPUs (AMD EPYC, Intel Xeon).", "single points in HSE06, DD-PBE0, HISS, with the search for lower states, in our DFT code, 8 runs (156 atoms): 41 to 62 s each on one H100.", "HSE06 saddle search and single point, in our DFT code, 4 runs (156 atoms): 27 to 41 s each on one H100.", "r²SCAN relaxation and single point, in our DFT code, 4 runs (156 atoms): 609 to 817 s each on 8 vCPUs (Intel Xeon).", "HSE06 relaxation and single point, in our DFT code, 4 runs (156 atoms): 22 to 29 s each on one H100.", "the whole cell's rough r²SCAN force constants, by finite differences, in our DFT code, 8 runs (156 atoms): 150 to 183 s each on one H100.", "single points in r²SCAN, HSE06, DD-PBE0, HISS, with the search for lower states, in our DFT code, 4 runs (156 atoms): 40 to 66 s each on one H100."]}